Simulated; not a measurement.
{"formula": "FeGa2VO6", "space_group": "C2/c", "property": "magnetic ordering temperature, exchange couplings and magnons", "method": {"name": "r²SCAN+U (U = 2.5 eV on Fe and 1 eV on V) fit to collinear orders' energies, with a classical Monte Carlo", "program": "The DFT code and UppASD 6.0.2", "known_error": "On oxides and fluorides with a U it was mostly too low, and came within a quarter of the measured ordering temperature for 7 of 9 in our first test but only 1 of 11 in a second, where it gave 0.1 to 2 times the measured one, and it was far too high for a ferromagnetic iodide."}, "notes": ["These values belong to the calculated collinear order, which may well not be the real one, and another order would have others.", "The couplings are from the energies of collinear orders, with the relaxed crystal held. 25 runs were made, in cells of up to 40 atoms. The k-meshes have 45 to 90 points.", "The magnons are from linear spin-wave theory without anisotropy.", "The Curie–Weiss temperature is much rougher than an ordering temperature, and can have the wrong sign where couplings compete.", "A coupling's neighbours are the number of such pairs that an atom of its first site has, on average.", "With a U the couplings and magnons may still be too strong. Classical spins order too low, which can hide that in the temperature.", "The remaining notes are on the crystal's structure and ground state.", "In our tests on oxides, the gap in r²SCAN with a U missed measured ones by 0.5 eV on average, and was about as often too wide as too narrow.", "r²SCAN+U can choose the wrong magnetic order, or give one to a crystal that really has none."], "caution": "Some of these results are doubtful; see the notes after them.", "values": {"neel_temperature_K": 16, "mean_field_temperature_K": 31, "curie_weiss_temperature_K": 26, "model_keeps_the_order": true, "magnon_bandwidth_meV": 14, "fastest_magnon_speed_km_per_s": 0.74, "slowest_magnon_speed_km_per_s": 0.32, "mean_spins_with_what_they_induce_μB": {"Fe": 4.0, "V": 1.0}, "chief_couplings": [{"pair": "Fe–V", "distance_Å": 3.02, "neighbours": 2, "spins": "parallel", "J_meV": 1.61}, {"pair": "Fe–V", "distance_Å": 3.15, "neighbours": 1, "spins": "parallel", "J_meV": -0.49}, {"pair": "Fe–V", "distance_Å": 5.85, "neighbours": 2, "spins": "opposed", "J_meV": 0.13}, {"pair": "Fe–V", "distance_Å": 6.48, "neighbours": 2, "spins": "opposed", "J_meV": -0.15}, {"pair": "Fe–Fe", "distance_Å": 3.03, "neighbours": 2, "spins": "parallel", "J_meV": 3.64}, {"pair": "Fe–Fe", "distance_Å": 5.17, "neighbours": 2, "spins": "parallel", "J_meV": -0.5}, {"pair": "Fe–Fe", "distance_Å": 5.84, "neighbours": 2, "spins": "opposed", "J_meV": -0.27}, {"pair": "V–V", "distance_Å": 5.01, "neighbours": 2, "spins": "parallel", "J_meV": 0.45}, {"pair": "V–V", "distance_Å": 5.06, "neighbours": 2, "spins": "opposed", "J_meV": 0.16}, {"pair": "V–V", "distance_Å": 5.17, "neighbours": 2, "spins": "parallel", "J_meV": 0.26}, {"pair": "V–V", "distance_Å": 5.78, "neighbours": 2, "spins": "opposed", "J_meV": -0.57}]}, "structure": {"cell": {"a": 9.542, "b": 9.007, "c": 5.172, "beta": 99.07}, "sites": [["Fe", "4e", 0, 0.0876, 0.25], ["Ga", "8f", 0.1884, 0.4087, 0.303], ["V", "4e", 0, 0.7384, 0.25], ["O", "8f", 0.1009, 0.2643, 0.084], ["O", "8f", 0.1164, 0.0982, 0.6418], ["O", "8f", 0.1345, 0.4141, 0.6315]], "relaxed_in": "r²SCAN+U (U = 2.5 eV on Fe and 1 eV on V)", "starting_structure": "a calculated one from the Alexandria database"}, "ground_state": {"method": "r²SCAN+U", "program": "dft", "energy_above_hull_meV_per_atom": 43, "magnetic_order": "antiferromagnetic", "kind_of_order_is_decided_in_this_method": false}, "notes_on_the_results": {"notes": ["They are fitted to E = −Σ J e·e over pairs of unit vectors, so a positive J favours parallel spins. There are 16 couplings, out to 6.5 Å, which take in those of longer bonds. Of the couplings, 5 are too small to tell from none, and taken as none. The fit misses the energies by 0.08 meV per spin, where those energies span 8.0 meV per spin. So large a misfit could hide weak couplings that matter, so the results are rough.", "All of one atom's couplings add up to: Fe +9.61, V +5.02 meV. In such a sum each counts as positive where it favours this order. In the model, parallel spins lie 0.73 meV per spin above this order, with the structure held.", "In the model this order is stable against every small turn, so no spiral, canting or other order lies lower.", "With the same couplings, quantum spins that all had one S would have mean-field and Curie–Weiss temperatures (S + 1)/S times as large as these classical ones. But the model's moments differ in size, and if the real spins do too, no such factor holds.", "The remaining notes are on the crystal's structure and ground state.", "The magnetic order is undecided, since the lowest states are too close to rank with confidence.", "The gap depends on the order: in r²SCAN+U and on the same k-points, another state, with a net moment of 5.0 μB per formula unit, has a gap that is 0.09 eV narrower."]}, "run_times": {"this_property": ["r²SCAN+U single point, 25 runs (spin-polarised): from 13 s (20 atoms, 90 k-points) to 87 s (40 atoms, 48 k-points) on 16 vCPUs (AMD EPYC), summing to 12 min.", "UppASD, classical Heisenberg Monte Carlo temperature scan with the model's ground state and spin waves (8 spins and 56 couplings per cell, supercells of some thousands of spins): 15 s on 16 vCPUs (Intel Xeon).", "Together these used 3.3 vCPU-hours."]}}